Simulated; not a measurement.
{"formula": "Mg2Ga2SeS4", "space_group": "P-3m1", "property": "lattice thermal conductivity", "of": {"temperature_K": 300}, "method": {"name": "the phonons' Boltzmann equation with three-phonon, four-phonon and isotope scattering, and wave-like tunnelling between branches, on forces from r²SCAN+rVV10", "program": "The DFT code, phono3py 4.13 and FourPhonon 1.3, with our own scripts for the force constants", "known_error": "In our test of r²SCAN+rVV10 near 300 K on 14 crystals of layers or chains, and none of molecules, it was typically a factor of 1.4 from the measured value, and mostly too high."}, "notes": ["The crystal is taken as perfectly ordered, and any mixing of its elements on one kind of site, as in a solid solution, would usually lower the conductivity, and greatly if their masses differ widely.", "The conductivity is a mean over directions, for the perfect lattice as it is at 0 K, whether or not that survives to this temperature.", "The force constants were fitted to the forces in 100 randomly displaced supercells, with Born charges found by perturbation theory with r²SCAN.", "Across weak bonds the value is the least sure: in three layered crystals, other random supercells moved it by 11 to 24%, and the ratio of the best direction to the worst by up to 37%.", "The strongest bonds set the cubic forces' share, which says little of a loosely held atom.", "The carriers' medians are weighted by the heat that each mode carries, and that of the free path needn't be the product of the other two. These medians follow whichever modes still carry the heat, so more scattering can raise them.", "The carriers' speed along a direction is only its part that way, and the figures that name no direction are of the mean.", "Branches are counted from the lowest at each wavevector.", "The phonons' mesh has 867 wavevectors, and a listed mode's share of the heat is that of all its equivalent wavevectors together. The modes nearest Γ also stand for the longer waves that the mesh misses, so their shares, and those of the lowest frequencies, depend on the mesh.", "Tunnelling between branches is in the conductivity, and is left out of the shares of the heat and of the medians.", "The grains' walls are taken to scatter every phonon. The values by axis within one grain include tunnelling.", "An element's sites are numbered in the order in which the structure lists them.", "Wavevectors q are in the reciprocal axes of the conventional cell."], "caution": "The crystal's structure or ground state is in some doubt; see the notes after the results.", "values": {"conductivity_W_per_m_K": 9.2, "conductivity_by_axis_W_per_m_K": {"a": 13, "b": 13, "c": 1.4}, "isotopically_pure_conductivity_W_per_m_K": 9.5, "conductivity_in_100_nm_grains_W_per_m_K": 5.8, "conductivity_by_axis_within_one_100_nm_grain_W_per_m_K": {"a": 8.3, "b": 8.3, "c": 0.75}, "frequency_below_which_heat_is_carried_in_100_nm_grains_cm-1": {"50%": 88, "90%": 138}, "percent_of_heat_by_the_lowest_three_branches_in_100_nm_grains": 45, "lattice_thermal_diffusivity_mm2_per_s": 5.1, "isochoric_heat_capacity_MJ_per_m3_K": 1.81, "heat_carriers": {"median_free_path_nm": 44, "median_speed_km_per_s": 2.6, "median_lifetime_ps": 16, "percent_of_heat_capacity_that_carries_half_the_heat": 2.1}, "heat_carriers_along_the_best_direction": {"median_speed_km_per_s": 2.2, "median_lifetime_ps": 15, "percent_of_heat_capacity_that_carries_half_the_heat": 1.5}, "heat_carriers_along_the_worst_direction": {"median_speed_km_per_s": 1.5, "median_lifetime_ps": 53, "percent_of_heat_capacity_that_carries_half_the_heat": 0.09}, "frequency_below_which_heat_is_carried_cm-1": {"50%": 72, "90%": 124}, "percent_of_heat_by_frequency_cm-1": {"0 to 20": 6, "20 to 40": 22, "40 to 60": 12, "60 to 80": 17, "80 to 100": 18, "100 to 120": 13, "120 to 140": 5, "140 to 160": 2, "over 160": 4}, "percent_of_heat_by_branch": {"1": 18, "2": 18, "3": 18, "4": 13, "5": 7, "6": 8, "7 to 27": 18}, "modes_that_carry_the_most_heat": [{"branch": 3, "at": "q = (1/17, 0, 0)", "equivalent_wavevectors": 6, "frequency_cm-1": 35, "speed_km_per_s": 5.6, "lifetime_ps": 61, "percent_of_heat": 5.1}, {"branch": 2, "at": "q = (1/17, 0, 0)", "equivalent_wavevectors": 6, "frequency_cm-1": 20, "speed_km_per_s": 3.1, "lifetime_ps": 110, "percent_of_heat": 3.1}, {"branch": 3, "at": "q = (1/17, 0, 1/3)", "equivalent_wavevectors": 6, "frequency_cm-1": 38, "speed_km_per_s": 4.5, "lifetime_ps": 47, "percent_of_heat": 3.0}, {"branch": 4, "at": "q = (1/17, 1/17, 1/3)", "equivalent_wavevectors": 12, "frequency_cm-1": 57, "speed_km_per_s": 3.5, "lifetime_ps": 46, "percent_of_heat": 2.6}, {"branch": 3, "at": "q = (0, 1/17, 1/3)", "equivalent_wavevectors": 6, "frequency_cm-1": 38, "speed_km_per_s": 4.5, "lifetime_ps": 40, "percent_of_heat": 2.5}, {"branch": 1, "at": "q = (1/17, 0, 0)", "equivalent_wavevectors": 6, "frequency_cm-1": 14, "speed_km_per_s": 2.7, "lifetime_ps": 110, "percent_of_heat": 2.4}, {"branch": 1, "at": "q = (0, 1/17, 1/3)", "equivalent_wavevectors": 6, "frequency_cm-1": 25, "speed_km_per_s": 2.7, "lifetime_ps": 83, "percent_of_heat": 1.9}, {"branch": 2, "at": "q = (0, 1/17, 1/3)", "equivalent_wavevectors": 6, "frequency_cm-1": 25, "speed_km_per_s": 2.1, "lifetime_ps": 88, "percent_of_heat": 1.3}], "heat_capacity_weighted_anharmonic_linewidth_percent_of_frequency": 1.5, "cubic_forces_at_classical_thermal_displacements_percent_of_harmonic": 19, "four_phonon_percent_of_heat_carrying_phonons_scattering": 6, "tunnelling_percent_of_conductivity": 2}, "structure": {"cell": {"a": 3.734, "c": 15.343}, "sites": [["Mg", "2d", "1/3", "2/3", 0.1056], ["Ga", "2d", "1/3", "2/3", 0.6661], ["Se", "1a", 0, 0, 0], ["S", "2d", "1/3", "2/3", 0.3971], ["S", "2d", "1/3", "2/3", 0.8084]], "relaxed_in": "r²SCAN+rVV10", "starting_structure": "a calculated one, made by putting other elements into a structure from the Materials Project or the Crystallography Open Database and relaxing it with the learned potential PET-OMat"}, "ground_state": {"method": "r²SCAN+rVV10", "program": "dft", "energy_above_hull_meV_per_atom": 42, "magnetic_order": "none"}, "notes_on_the_results": {"notes": ["The conductivity would be 7% higher without four-phonon scattering, and 5% lower in the relaxation-time approximation.", "Our own correction for the longest sound waves, which phono3py's mesh samples poorly, gives 9% of the conductivity.", "By the fitted force constants, the lowest optical mode at Γ is 43 cm⁻¹, moving the atoms mostly perpendicular to c, with 68% of its kinetic energy on Ga and 31% on S (28% on S1); and the lowest mode of the waves that double the cell, at A, is 18 cm⁻¹, moving the atoms mostly perpendicular to c, with 32% of its kinetic energy on S (19% on S2 and 13% on S1), 29% on Ga, 24% on Se and 15% on Mg. Under 40 cm⁻¹ the fit can be off by tens of cm⁻¹, and can hide a weak instability. A mode can be low because its atoms are heavy, so these shares needn't show which atom is held most loosely.", "A separate calculation of its harmonic spectrum, by frozen waves, found no imaginary mode at its own wavevectors.", "The remaining notes are on the crystal's structure and ground state.", "At its size, the gap in r²SCAN+rVV10 is typically 20 to 40% too narrow, by our tests, and can be under half the real one."]}, "run_times": {"this_property": ["Drawing of randomly displaced supercells: 1 s on 4 vCPUs (AMD EPYC).", "r²SCAN+rVV10 single point, 92 runs: from 5 s (45 atoms, 6 k-points) to 21 s (36 atoms, 18 k-points) on 16 vCPUs (AMD EPYC), summing to 15 min.", "r²SCAN+rVV10 single point, 12 runs (27 atoms): from 12 s (9 k-points) to 20 s (10 k-points) on 4 vCPUs (AMD EPYC), summing to 3.3 min.", "r²SCAN DFPT permittivity and Born charges with their ground state (9 atoms, 144 k-points, 432-point k-mesh for the density and further k-points of its own for the field's response): 70 s on 4 vCPUs (AMD EPYC 9R45).", "phono3py and FourPhonon, phonon Boltzmann transport with three-phonon scattering and randomly sampled four-phonon processes, after a fit of force constants to given forces (9 atoms, 867 three-phonon q-points): 2.7 min on 16 vCPUs (AMD EPYC).", "Together these used 5.1 vCPU-hours."]}}